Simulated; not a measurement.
{"formula": "IO2F", "space_group": "P2_12_12_1", "property": "refractive index and optical absorption", "method": {"name": "r²SCAN+rVV10 by independent particles, moved to HSE06's gap, without excitons, local fields, phonons or spin–orbit coupling", "program": "dft", "known_error": "In our tests on 54 crystals with direct gaps over 1.2 eV, it missed the refractive index measured below the gap by 3% on average, while Abbe numbers were about a quarter too high, and absorption near the edge was often only half the measured."}, "notes": ["Local fields would lower the index and the absorption most for light polarised perpendicular to its chains. If p, d or f levels of I form a band edge, spin–orbit coupling mixes them, which can brighten a weak or forbidden transition, though not one that parity forbids.", "The remaining notes are on the crystal's structure and ground state.", "The gap of a halide in r²SCAN+rVV10 is typically 25 to 35% too narrow, by our tests.", "With spin–orbit coupling a gap in r²SCAN+rVV10 is usually too narrow, so it needn't be nearer the real one than the gap without."], "caution": "Some of these results are doubtful; see the notes after them.", "structure": {"cell": {"a": 5.341, "b": 5.613, "c": 7.572}, "sites": [["I", "4a", 0.2092, 0.1071, 0.1677], ["O", "4a", 0.0696, 0.4479, 0.2567], ["O", "4a", 0.1031, 0.1682, 0.9488], ["F", "4a", 0.1313, 0.1793, 0.5808]], "relaxed_in": "r²SCAN+rVV10", "starting_structure": "a measured one from the Crystallography Open Database"}, "values": {"refractive_index_at_long_wavelengths": 2.07, "electronic_permittivity": 4.28, "refractive_index_at_589_nm": 2.14, "refractive_index_at_589_nm_by_polarisation": {"along a": 2.07, "along b": 2.21, "along c": 2.13}, "birefringence_at_long_wavelengths": 0.129, "birefringence_at_589_nm": 0.144, "abbe_number": 21, "onset_of_direct_absorption_at_1_per_μm_eV": 4.31, "onset_above_band_gap_eV": 0.04, "onset_of_direct_absorption_at_10_per_μm_eV": 4.44, "direct_absorption_at_589_nm_per_μm": 0, "efficiency_of_an_ideal_solar_cell_0.5_μm_thick_by_direct_absorption_percent": 0.0}, "ground_state": {"method": "r²SCAN+rVV10", "program": "dft", "energy_above_hull_meV_per_atom": 0, "magnetic_order": "none"}, "notes_on_the_results": {"notes": ["Every transition is moved up by 0.79 eV, which makes the least direct gap 4.31 eV, as in HSE06. The band gap in HSE06 is 4.27 eV, and without phonons nothing is absorbed between the two.", "The transition across r²SCAN+rVV10's least direct gap, at Γ, is weak: its Kane energy 2|p|²/m is 0.93 eV, as a mean over polarisations (2.8 along a, 0.00 along b and 0.00 along c). The first transition at that point whose mean Kane energy is 1 eV or more lies 0.11 eV higher.", "Up to 11 eV, the mean ε₂, smoothed, has peaks of 6.7 at 5.8 eV and 4.0 at 9.0 eV.", "Spin–orbit coupling, which is left out, narrows the least direct gap by 0.30 eV, and may move the onsets by as much.", "The onsets share the error of HSE06's gap. In our tests on crystals other than halides to which it gave 4 to 6 eV, HSE06 missed 14 measured band gaps by 0.4 eV on average, nearly always too narrow, and 28 edges of absorption by as much, either way.", "The remaining notes are on the crystal's structure and ground state.", "An estimate puts this formula's other structure higher. It rests on a stored DFT result in the DFT code's r²SCAN, shifted by a fit to the scale of the DFT code's r²SCAN+rVV10. Only the shift depends on a structure that a learned potential relaxed."]}, "run_times": {"this_property": ["HSE06 single point with band energies (16 atoms, 24 k-points, bands at 4 k-points): 32 s on 16 vCPUs (AMD EPYC).", "r²SCAN+rVV10 single point with independent-particle optics, 2 runs (16 atoms, 72 k-points): 30 s (1 k-point for the optics, 29 empty bands) and 5.5 min (49 empty bands) on 4 vCPUs (AMD EPYC).", "Together these used 33 vCPU-minutes."]}}